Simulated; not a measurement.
{"formula": "SrCa8Ag2", "space_group": "C2/m", "property": "Bader charges", "method": {"name": "r²SCAN, with Bader's analysis of the density", "program": "our DFT code", "known_error": "In our tests on over 100 crystals, our DFT code's and VASP's mean charges of an element differed by 0.01 e in the median, and by about 0.3 e at most, in perchlorates, where our DFT code's match a calculation with all the electrons."}, "notes": ["Sites are numbered by element in the order of the structure's list, and are given only where an element's atoms differ by 0.05 e or more.", "A Bader charge is not an oxidation state: in a salt it's usually smaller, and in an alloy it also counts how the atoms share the space.", "Our own script averages the atoms' charges, and gives any maximum of the density on a bond between two like atoms of a non-metal or metalloid to those atoms.", "Electrons between the atoms, as in an electride, count as an atom's unless the density has a maximum there."], "structure": {"cell": {"a": 17.328, "b": 7.484, "c": 6.541, "beta": 90.43}, "sites": [["Sr", "2a", 0, 0, 0], ["Ca", "4i", 0.2163, 0, 0.1204], ["Ca", "4i", 0.4091, 0, 0.8849], ["Ca", "8j", 0.1197, 0.2491, 0.5873], ["Ag", "4i", 0.2614, 0, 0.637]], "relaxed_in": "r²SCAN", "starting_structure": "a calculated one from the Alexandria database"}, "values": {"mean_charges_e": {"Sr": 0.74, "Ca": 0.61, "Ag": -2.8}, "charges_of_unlike_sites_e": {"Ca1": 1.05, "Ca2": -0.42, "Ca3": 0.9}, "mean_basin_volumes_Å3": {"Sr": 35.3, "Ca": 32.6, "Ag": 64.2}}, "ground_state": {"method": "r²SCAN", "program": "our DFT code", "energy_above_hull_meV_per_atom": 89, "magnetic_order": "none"}, "run_times": {"this_property": ["Our DFT code, r²SCAN single point with Bader charges (11 atoms, 216 k-points): 35 s on 16 vCPUs (Intel Xeon)."]}}